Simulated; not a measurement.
{"property": "core-level binding energies and their shifts (XPS)", "surface": "bare Mo(110)", "species": "What this step leaves on the surface.", "step": "Further dissociation, on bare Mo(110): first WF₆ dissociates at its bond to F; then the fragment gives F to the face; and in this step the fragment gives F to the face", "equation": "WF₄* → WF₃* + F*", "notation": "A star marks what is bound to the surface.", "molecules": ["WF₆, tungsten hexafluoride"], "structure_from": "r²SCAN+rVV10 in our DFT code relaxed it, after a search with a learned potential. In that functional the step's energy is -0.15 eV, where a negative one is downhill. That doesn't show that the step occurs, and the product may have lower forms.", "series": ["Core levels after a step on several surfaces: first WF₆ dissociates at its bond to F; then the fragment gives F to the face; and in this step the fragment gives F to the face, changing the surface", "Core levels after a step on bare Mo(110): WF₆ loses one F after another, the first as it arrives from the gas, changing the number of ligands already lost"], "slab": "The slab was cut from the bulk crystal, with 4 atomic layers. The lowest 2 are held at the bulk's places. Here its cell has 64 Mo, W and 6 F in all, on 1.12 nm², which makes 0.89 of the added species per nm².", "definition": "A binding energy is the energy that takes one electron out of that atom's core shell, with the other electrons relaxed and the nuclei held, as in the main line of an X-ray photoelectron spectrum (XPS). It counts from the Fermi level. For a shift from a gas, the clean face's work function is added. A shift is this line less the other, so that a positive one is a higher binding energy. Its initial-state part is the change in the depth of the shell's Kohn–Sham level without a hole, and its final-state part is the rest, which is negative where the hole is better screened. Satellites, multiplets and vibrations are left out.", "method": "Plane-wave PAW DFT in VASP 6.6.1, in r²SCAN, RPBE and PBEsol, all on that one structure, with a cutoff of 450 eV, real-space projectors, Gaussian smearing of 0.15 eV, a Γ-centred 3×3 mesh, and the Coulomb kernel cut off across the vacuum. The PAW files are Mo_sv, W_sv_GW and F. Each energy is the difference of two self-consistent total energies, with and without the hole (ΔSCF). The hole is spherical and has no spin, and the rest of the core is frozen. The runs have no spin. The electron goes to the Fermi level. Our own classical correction, for a charge and its mirror image with the calculated dipole, takes out the repulsion of the hole's periodic images. Charges are Bader's, from critic2, and count the hole's own. They're only a rough guide to a shift, since a hole makes its atom's basin swell, and the border between two atoms of one element moves easily. So a species' gain of Bader electrons overstates what the hole draws from the slab, most of all where its atom is bonded to the surface. A bond here is a distance within about 0.4 Å of the sum of two covalent radii.", "scale": "The calculation gives only differences, so each functional is made to match one measured line of each element, which no shift depends on: W 4f7/2 at 31.4 eV from the Fermi level in tungsten (as given by the X-Ray Data Booklet); F 1s at 694.31 eV in HF gas (as given by Beach, 1985); Mo 3d5/2 at 227.9 eV from the Fermi level in molybdenum (as given by the X-Ray Data Booklet).", "known_errors": "Our lab check was on faces of metals, clean and with atoms or small molecules. r²SCAN missed 19 measured shifts of the substrate's own top atoms by 0.07 eV on average, or 20% of their mean size (RPBE by 0.06 eV and PBEsol by 0.06 eV), and by 0.1 at most, and had the right sign in 15 of the 15 of 0.2 eV or more. It missed 34 binding energies by 0.20 eV on average, or 0.05% (RPBE by 0.26 eV and PBEsol by 0.27 eV), and by 0.7 at most. In a change of those from one species or surface to another it missed by 0.29 eV, or 23% of the changes' mean size. That met our own marks. It had no case like this one, with such a species on this sort of substrate, so these values' errors may be larger. A transition metal's own line in a compound is less sure: r²SCAN missed 6 measured shifts of Ti, Cr, Fe and Co between gases by 0.45 eV on average, or 18% (HSE06 by 0.30 eV). The scale of W is set in a metallic crystal, and carries over to other materials less well. On such scales r²SCAN's binding energies of gases were off from measurements by -0.1 to +0.1 eV for Sn, -1.2 to -0.3 eV for Ti, -1.1 to -0.3 eV for Cr, +0.3 to +0.4 eV for Fe and +0.2 to +0.9 eV for Co (at most 0.3%), and no other element was tested. A distance between such a line and another element's has that error too, and shifts between like compounds should be surer. On the molecules by which we chose the PAW files, r²SCAN's shifts differed on average from those of all-electron PySCF, whose whole core relaxes, by 0.07 eV for W (1%; 4 molecules; 0.03 eV in the final-state part alone), 0.03 eV for F (3%; 8 molecules; 0.01 eV in the final-state part alone) and 0.17 eV for Mo (3%; 4 molecules; 0.04 eV in the final-state part alone). In tests on Al, Cu or Ru, a line moved by 0.02 eV on average and 0.07 at most with the holes twice as far apart, at the same coverage (6 holes, in PBEsol); by 0.01 eV on average and 0.02 at most with a finer k-mesh (6 holes, in PBEsol); by 0.04 eV on average and 0.14 at most with a cutoff of 600 eV and exact projectors (6 holes, in r²SCAN). At the top of a tall species the holes' distance moved one by 0.11 eV. No thicker slab of a metal was tested. No shift of a surface species from a free molecule was checked against measurements, and such a one also has the error of the face's vacuum level. The lines are for this coverage, and include the field of the species in the other cells. In three PBEsol tests outside metals, a quarter of the coverage moved a line by 0.14 to 0.37 eV, or 14 to 27% of the species' change to the vacuum level. A line also depends on its structure: bonds 0.02 Å shorter moved one molecule's Hf 4f by 0.22 eV.", "substrate": {"about": "Its own lines are of a hole in a supercell of 64 atoms of the bulk crystal, at the slab's calculated lattice. The scales' crystals have lattices of their own, so even a pure metal's line can differ a little from the one that sets its scale.", "binding_energy_eV": {"Mo 3d5/2": {"r²SCAN": 227.9, "RPBE": 227.9, "PBEsol": 227.9}}, "clean_face's_work_function_eV": {"r²SCAN": 4.63, "RPBE": 4.45, "PBEsol": 4.74}, "work_function_with_the_species_in_r²SCAN_eV": 5.48}, "lines": [{"line": "W 4f7/2", "atom": "W1", "which_is": "W in F3W, bonded to 3 F, and to 2 Mo of the surface", "atoms_like_it_with_itself": 1, "bond_lengths_ang": {"F": [1.9, 1.99, 1.99], "surface Mo": [2.55, 2.58]}, "height_over_the_clean_face's_outermost_heavy_atom_ang": 2.0, "binding_energy_eV": {"r²SCAN": 31.97, "RPBE": 31.93, "PBEsol": 31.93}, "shifts": [{"from": "free WF6's W bonded to 6 F", "eV": {"r²SCAN": -9.27, "RPBE": -8.81, "PBEsol": -8.51}, "initial-state_part_in_r²SCAN_eV": -4.85, "final-state_part_in_r²SCAN_eV": -4.42}], "in_r²SCAN": {"bader_charge_without_and_with_the_hole_e": [1.25, 0.82], "species'_gain_of_bader_electrons_with_the_hole": 1.35, "correction_for_the_hole's_images_already_included_eV": 0.0}}, {"line": "F 1s", "atom": "F2", "which_is": "F, bonded to 3 Mo of the surface", "atoms_like_it_with_itself": 3, "bond_lengths_ang": {"surface Mo": [2.12, 2.29, 2.3]}, "height_over_the_clean_face's_outermost_heavy_atom_ang": 1.5, "binding_energy_eV": {"r²SCAN": 684.6, "RPBE": 684.54, "PBEsol": 684.67}, "shifts": [{"from": "free WF6's F bonded to W", "eV": {"r²SCAN": -4.17, "RPBE": -4.15, "PBEsol": -3.93}, "initial-state_part_in_r²SCAN_eV": -0.93, "final-state_part_in_r²SCAN_eV": -3.24}], "in_r²SCAN": {"bader_charge_without_and_with_the_hole_e": [-0.73, -0.08], "species'_gain_of_bader_electrons_with_the_hole": 0.4, "correction_for_the_hole's_images_already_included_eV": 0.0}}, {"line": "F 1s", "atom": "F3", "which_is": "F in F3W, bonded to W, and to Mo of the surface", "atoms_like_it_with_itself": 2, "bond_lengths_ang": {"W": [1.99], "surface Mo": [2.16]}, "height_over_the_clean_face's_outermost_heavy_atom_ang": 2.2, "binding_energy_eV": {"r²SCAN": 684.48, "RPBE": 684.49, "PBEsol": 684.61}, "shifts": [{"from": "free WF6's F bonded to W", "eV": {"r²SCAN": -4.28, "RPBE": -4.2, "PBEsol": -3.99}, "initial-state_part_in_r²SCAN_eV": -1.29, "final-state_part_in_r²SCAN_eV": -2.99}], "in_r²SCAN": {"bader_charge_without_and_with_the_hole_e": [-0.7, -0.05], "species'_gain_of_bader_electrons_with_the_hole": 0.71, "correction_for_the_hole's_images_already_included_eV": -0.01}}, {"line": "F 1s", "atom": "F4", "which_is": "F in F3W, bonded to W", "atoms_like_it_with_itself": 1, "bond_lengths_ang": {"W": [1.9]}, "height_over_the_clean_face's_outermost_heavy_atom_ang": 3.9, "binding_energy_eV": {"r²SCAN": 683.38, "RPBE": 683.47, "PBEsol": 683.52}, "shifts": [{"from": "free WF6's F bonded to W", "eV": {"r²SCAN": -5.38, "RPBE": -5.22, "PBEsol": -5.08}, "initial-state_part_in_r²SCAN_eV": -2.89, "final-state_part_in_r²SCAN_eV": -2.49}], "in_r²SCAN": {"bader_charge_without_and_with_the_hole_e": [-0.65, 0.01], "species'_gain_of_bader_electrons_with_the_hole": 0.92, "correction_for_the_hole's_images_already_included_eV": -0.11}}, {"line": "Mo 3d5/2", "atom": "Mo5", "which_is": "surface Mo bonded to 10 Mo, and to 2 F of the species", "atoms_like_it_with_itself": 2, "bond_lengths_ang": {"Mo": "2.64 to 3.18", "species F": [2.12, 2.31]}, "height_over_the_clean_face's_outermost_heavy_atom_ang": 0.0, "binding_energy_eV": {"r²SCAN": 227.99, "RPBE": 227.97, "PBEsol": 227.98}, "shifts": [{"from": "the substrate's own line", "eV": {"r²SCAN": 0.09, "RPBE": 0.07, "PBEsol": 0.09}, "initial-state_part_in_r²SCAN_eV": 0.26, "final-state_part_in_r²SCAN_eV": -0.17}], "in_r²SCAN": {"bader_charge_without_and_with_the_hole_e": [0.38, -0.03], "correction_for_the_hole's_images_already_included_eV": 0.0}}, {"line": "Mo 3d5/2", "atom": "Mo6", "which_is": "surface Mo bonded to 10 Mo, and to F of the species", "atoms_like_it_with_itself": 7, "bond_lengths_ang": {"Mo": "2.64 to 3.17", "species F": [2.32]}, "height_over_the_clean_face's_outermost_heavy_atom_ang": 0.0, "binding_energy_eV": {"r²SCAN": 227.81, "RPBE": 227.79, "PBEsol": 227.81}, "shifts": [{"from": "the substrate's own line", "eV": {"r²SCAN": -0.08, "RPBE": -0.1, "PBEsol": -0.09}, "initial-state_part_in_r²SCAN_eV": 0.08, "final-state_part_in_r²SCAN_eV": -0.16}], "in_r²SCAN": {"bader_charge_without_and_with_the_hole_e": [0.17, -0.25], "range_of_the_like_atoms'_initial-state_shifts_from_this_one_eV": [-0.06, 0.2], "correction_for_the_hole's_images_already_included_eV": 0.0}}, {"line": "Mo 3d5/2", "atom": "Mo7", "which_is": "surface Mo bonded to 10 Mo, and to W of the species", "atoms_like_it_with_itself": 2, "bond_lengths_ang": {"Mo": "2.66 to 3.22", "species W": [2.55]}, "height_over_the_clean_face's_outermost_heavy_atom_ang": 0.0, "binding_energy_eV": {"r²SCAN": 227.56, "RPBE": 227.55, "PBEsol": 227.55}, "shifts": [{"from": "the substrate's own line", "eV": {"r²SCAN": -0.34, "RPBE": -0.35, "PBEsol": -0.35}, "initial-state_part_in_r²SCAN_eV": -0.37, "final-state_part_in_r²SCAN_eV": 0.03}], "in_r²SCAN": {"bader_charge_without_and_with_the_hole_e": [0.01, -0.48], "correction_for_the_hole's_images_already_included_eV": 0.0}}], "agreement_of_the_functionals": {"shifts_whose_sign_they_agree_on": 5, "shifts_whose_sign_they_disagree_on": 0, "other_shifts_within_0.1_eV_of_zero_in_one_or_more": 2, "their_mean_span": "0.23 eV, or 7% of the shifts' mean size"}, "clean_face's_top_atoms'_binding_energies_in_r²SCAN_eV": ["Mo bonded to 10 Mo, 0.0 Å deep: 227.71", "Mo bonded to 14 Mo, 2.1 Å deep: 228.03"], "structure": {"about": "In Å, with z along the outward normal. The atoms with lines are numbered, and the rest of the species and the slab's nearest atoms follow.", "cell_ang": [[10.891, 0.0, 0.0], [-3.63, 10.268, 0.0], [0.0, 0.0, 21.0]], "atoms": ["W1 0.00 0.00 0.00", "F2 -4.82 -0.44 -0.48", "F3 -1.62 1.13 0.26", "F4 -0.07 -0.08 1.89", "Mo5 -3.55 -1.31 -1.94", "Mo6 -7.25 -6.36 -1.95", "Mo7 -0.88 -1.32 -1.99", "F -3.91 -3.10 -0.52", "F -5.62 -5.58 -0.49", "F 1.63 -1.11 0.31", "Mo -4.41 -6.48 -1.98", "Mo -2.59 -3.90 -1.99", "Mo 1.88 -1.28 -1.82", "Mo -1.73 1.28 -1.89", "Mo -5.51 -3.81 -1.90", "Mo -6.38 -1.24 -1.95", "Mo -4.52 1.28 -1.97", "Mo 0.97 1.31 -1.99", "Mo -6.31 -5.13 -4.09", "Mo -4.49 -2.56 -4.07", "Mo -1.78 -2.61 -4.15", "Mo -9.90 -6.42 -1.99", "Mo -2.66 -0.01 -4.10", "Mo 0.06 -0.01 -4.13", "Mo -8.11 -7.70 -4.11", "Mo -8.14 -3.81 -2.00", "Mo 0.04 -3.87 -1.97", "Mo -9.02 -5.14 -4.11", "Mo 0.96 -2.57 -4.12", "Mo -5.38 -0.01 -4.09", "Mo -5.37 -7.67 -4.14", "Mo -3.62 -8.93 -1.98"]}, "run_times": ["the ground state of a slab in VASP, in PBEsol and then RPBE and then r²SCAN (71 atoms): 3,322 s on 16 vCPUs (AMD EPYC).", "a core hole of a slab in VASP, in PBEsol and then RPBE and then r²SCAN, 7 runs (71 atoms): 2,250 to 5,772 s each on 16 vCPUs (AMD EPYC, Intel Xeon)."]}